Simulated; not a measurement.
{"formula": "K4La3BiO8", "space_group": "R-3m", "property": "refractive index and optical absorption", "method": {"name": "r²SCAN with spin–orbit coupling, by independent particles, with the shift that would give HSE06's gap without the coupling, and without excitons, local fields or phonons", "program": "dft", "known_error": "In our tests it missed 15 measured gaps of compounds of Tl, Pb or Bi by 0.4 eV on average, mostly too low, and eight refractive indices were 4% too high."}, "notes": ["Each transition is smeared by 0.1 eV, which limits how well an onset is placed.", "r²SCAN misplaces the f levels of La, so the transitions from or to them are unreliable.", "The remaining notes are on the crystal's structure and ground state.", "With spin–orbit coupling a gap in r²SCAN is usually too narrow, so it needn't be nearer the real one than the gap without."], "structure": {"cell": {"a": 7.361, "c": 18.676}, "sites": [["K", "3a", 0, 0, 0], ["K", "9e", 0.5, 0, 0], ["La", "9d", 0.5, 0, 0.5], ["Bi", "3b", 0, 0, 0.5], ["O", "6c", 0, 0, 0.2308], ["O", "18h", 0.1671, 0.8329, 0.1009]], "relaxed_in": "r²SCAN", "starting_structure": "a calculated one from the Alexandria database"}, "values": {"refractive_index_at_long_wavelengths": 1.98, "electronic_permittivity": 3.91, "refractive_index_at_589_nm": 2.04, "refractive_index_at_589_nm_by_polarisation": {"across c": 2.09, "along c": 1.94}, "birefringence_at_long_wavelengths": 0.133, "birefringence_at_589_nm": 0.149, "abbe_number": 20, "onset_of_direct_absorption_at_1_per_μm_eV": 3.9, "onset_above_band_gap_eV": 0.04, "onset_of_direct_absorption_at_10_per_μm_eV": 3.9, "direct_absorption_at_589_nm_per_μm": 0, "efficiency_of_an_ideal_solar_cell_0.5_μm_thick_by_direct_absorption_percent": 0.1}, "ground_state": {"method": "r²SCAN", "program": "dft", "energy_above_hull_meV_per_atom": 28, "magnetic_order": "none"}, "notes_on_the_results": {"notes": ["Every transition is moved up by 0.68 eV, which without the coupling would make the least direct gap 4.59 eV, as in HSE06. The coupling narrows r²SCAN's least direct gap by 0.69 eV, to 3.22 eV, which the shift makes 3.90 eV. It narrows r²SCAN's band gap by 0.43 eV, and the same change turns the 4.30 eV in HSE06 into 3.86 eV. The calculated cell is nearly 4 copies of a smaller one, whose bands it folds together, so the least direct gap here may be an indirect gap of that smaller cell.", "Up to 11 eV, the mean ε₂, smoothed by 0.1 eV, has peaks of 2.1 at 4.0 eV, 4.8 at 5.4 eV, 4.7 at 7.2 eV and 3.4 at 10.5 eV.", "Without the coupling, by the same functional and shift, absorption would reach 1 per μm at 4.59 eV, which is 0.29 eV above its band gap of 4.30 eV; the index at 589 nm would be 2.01; the Abbe number would be 24.8; a film's efficiency would be 0.0%.", "The remaining notes are on the crystal's structure and ground state.", "Without spin–orbit coupling, a wide gap in r²SCAN of an oxide of Bi is typically within about 10% of the measured edge of absorption."]}, "run_times": {"this_property": ["HSE06 single point with band energies (16 atoms, 16 k-points, bands at 4 k-points): 26 s on 16 vCPUs (Intel Xeon).", "r²SCAN+SOC single point with band energies (16 atoms, 3×3×3 k-mesh, with a search for the band edges over many further k-points): 15 s on 16 vCPUs (Intel Xeon).", "r²SCAN+SOC single point with independent-particle optics (16 atoms, 4×4×4 k-mesh, 16×16×16 k-mesh for the optics, 320 bands): 16 min on 16 vCPUs (Intel Xeon).", "r²SCAN single point with independent-particle optics (16 atoms, 4×4×4 k-mesh, 16×16×16 k-mesh for the optics, 160 bands): 2.0 min on 16 vCPUs (Intel Xeon).", "r²SCAN single point with independent-particle optics (16 atoms, 4×4×4 k-mesh, 160 bands, k·p interpolation between the k-points): 78 s on 4 vCPUs (Intel Xeon).", "Together these used 5.0 vCPU-hours."]}}